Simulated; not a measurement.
{"formula": "Sr3P6O6N8", "space_group": "P-3", "property": "point defect", "of": {"defect": "La on Sr's site", "site": ["Sr", "2d", "1/3", "2/3", 0.1158]}, "method": {"name": "r²SCAN supercell at one k-point, searched from several starting structures in PBEsol, corrected for its size, and set against HSE06's band edges", "program": "VASP 6.6.1, with our DFT code for the band edges and the permittivity, and pydefect 0.10.1 for the correction"}, "notes": ["This La has its usual valence at a charge of +1, so at −1 and −3 the last electrons may be trapped on the host's atoms beside it. Only the nearest neighbours are listed, so longer bonds may be left out.", "The remaining notes are on the crystal's structure and ground state.", "The gap in r²SCAN is typically 20 to 30% too narrow, by our tests."], "caution": "Some of these results are doubtful; see the notes after them.", "structure": {"cell": {"a": 7.312, "c": 6.031}, "sites": [["Sr", "1a", 0, 0, 0], ["Sr", "2d", "1/3", "2/3", 0.1158], ["P", "6g", 0.176, 0.3982, 0.6104], ["O", "6g", 0.0739, 0.3641, 0.8387], ["N", "2d", "1/3", "2/3", 0.58], ["N", "6g", 0.0275, 0.3302, 0.3942]], "relaxed_in": "r²SCAN", "starting_structure": "a measured one from the Crystallography Open Database"}, "values": {"stable_charges": null, "transition_levels": null, "formation_energy_with_fermi_level_at_valence_band_top_eV": null, "formation_energy_with_fermi_level_in_mid_gap_eV": null}, "ground_state": {"method": "r²SCAN", "program": "our DFT code", "energy_above_hull_meV_per_atom": 0, "magnetic_order": "none"}, "notes_on_the_results": {"notes": ["Charges from +1 to −3 were calculated, in a supercell of 69 atoms whose images lie 9.5 Å apart. There, at one mean-value k-point, away from Γ, VASP relaxed 21 defect structures with PBEsol, and then, with r²SCAN, the best at each charge that the defect held. A relaxation stops, often at its first step in the second functional, once it is predicted to gain under 4 meV more in the first or 8 meV in the second, and that gain is counted. One that runs out of steps may have up to 50 meV left. The size correction (after Kumagai and Oba) uses a static permittivity of 9.9 to 12.9 by axis. Of two sites it is on the one that is lowest at a charge of +1, by 0.05 eV in PBEsol. Its other charges were started only there, and on another site its levels may differ.", "The band edges are HSE06's, by our DFT code, 6.0 eV apart. Aligned by the mean electrostatic potential, HSE06's valence-band top lies 0.63 eV below r²SCAN's, and its conduction-band bottom 0.24 eV above r²SCAN's, whose gap is 5.14 eV with the supercell's settings. Unless it is said below, a deep level stays put while those edges move, so its depth changes by that edge's shift.", "The defect's levels aren't settled, since at a charge of −3 the whole cell rearranged. Started from the same rearrangement, the perfect supercell gains nothing that matters in PBEsol, so the rearrangement is the defect's own, and reaches too far for this cell.", "The study goes on without counting those runs of the defect, so none of the numbers below is settled. As the Fermi level rises through the gap, the defect's charge goes from +1 to −1, then −3. (+1/−1) lies 4.44 eV above the valence-band top and 1.57 eV below the conduction-band bottom. It takes more than one electron at once (negative U), and there the charge 0 lies 0.51 eV higher. (−1/−3) lies 5.03 eV above the valence-band top and 0.98 eV below the conduction-band bottom. It takes more than one electron at once (negative U), and there the charge −2 lies 0.40 eV higher. A missing state could only deepen the donor level.", "At a charge of +1, it has 6 O at 2.58 to 2.82 Å and 5 N at 2.74 to 3.34 Å, where Sr had 6 O at 2.66 to 2.89 Å and 5 N at 2.80 to 3.23 Å. At a charge of −1, it has 5 O at 2.56 to 2.70 Å, 1 P at 2.83 Å and 2 N at 2.85 to 3.08 Å, where Sr had 6 O at 2.66 to 2.89 Å and 5 N at 2.80 to 3.23 Å (of which 1 O is now 3.38 Å away and 3 N are now 3.19 to 3.57 Å away), and lies 0.4 Å off the site. At a charge of −3, it has 4 O at 2.08 to 2.85 Å and 1 N at 3.02 Å, where Sr had 6 O at 2.66 to 2.89 Å and 5 N at 2.80 to 3.23 Å (of which 2 O are now 2.87 to 3.70 Å away and 4 N are now 3.26 to 3.80 Å away), and lies 0.7 Å off the site, and one N atom has moved 1.3 Å away from the defect's site.", "Formation energy, not settled: 1.01 eV with the Fermi level in mid-gap (−2.00 eV at the valence-band top and −1.09 eV at the conduction-band bottom), with chemical potentials, counted from the elements at 0 K, of −4.78 eV for La and −3.70 eV for Sr, in equilibrium with elemental P, solid SrP₂N₄ from the Materials Project, solid Sr₃(PO₄)₂ from the Materials Project and solid LaPO₄ from the Materials Project. By these energies the crystal can't form from N₂ and O₂ at 1000 K and 1 bar (−1.03 eV for N and −1.10 eV for O), so the growth that needs the least of those gases is taken, whether or not it is the best. Where the energy is below zero, the defect would form until it had moved the Fermi level.", "At a charge of −3 the defect can capture a hole from the valence-band top, which frees 4.63 eV. Its luminescence isn't settled, since its levels aren't, so these numbers are only for information. The atoms then move, by 13.0 amu^½ Å in mass-weighted distance, and give 1.85 eV to phonons, so the emission peaks at 2.78 eV. Of that relaxation, 0.36 eV is the correction for the cell's size, mostly for the ions' polarisation beyond it. The motion and its forces are only those within the cell. By the forces that set off that motion, the phonons' mean energy is 51 meV, and so the Huang–Rhys factor is 36. That makes the band 0.72 eV wide at half its height in the cold, and 0.83 eV at 300 K. The two states' parabolas cross 1.0 eV up, which is the classical barrier to capture without light. Any error in HSE06's gap passes into these energies. This capture is at the level (−2/−3), 4.63 eV above the valence-band top and 1.38 eV below the conduction-band bottom. That isn't among the levels above, since the state at a charge of −2 misses being stable by 0.40 eV where it comes nearest. In that state, with one unpaired electron and 73% of the atoms' spin on one La, it has 5 O at 2.62 to 2.76 Å, 1 P at 2.71 Å and 2 N at 2.89 to 3.13 Å, where Sr had 6 O at 2.66 to 2.89 Å and 5 N at 2.80 to 3.23 Å (of which 1 O is now 3.45 Å away and 3 N are now 3.27 to 3.44 Å away), and lies 0.5 Å off the site, and one O atom has moved 0.8 Å away from the defect's site.", "At a charge of −3 at least one starting structure didn't settle, or rearranged the whole cell, and is left out. Where La has a partly filled d or f shell, its levels are less sure, since r²SCAN misplaces such a shell.", "These further numbers aren't settled. Another state at a charge of −3 isn't counted, since the whole cell rearranged. If it is counted, then by r²SCAN's own states, at +1, 0, −1, −2 and −3, (+1/−3) lies 1.80 eV below the conduction-band bottom."], "on_the_method": {"known_error": "Twenty donors' levels were 0.15 eV from measured ones on average, but the seven deeper than 0.1 eV were 0.4 off and the worst 1.4; formation energies were 0.5 eV off for Schottky and Frenkel pairs, nearly all in halides, and a like calculation of neutral oxygen vacancies was 0.8 eV off."}}, "run_times": {"this_property": ["Our DFT code, r²SCAN single point (23 atoms, 4×4×4 k-mesh): 12 s on 4 vCPUs (AMD EPYC).", "Our DFT code, HSE06 single point with band energies (23 atoms, 3×3×3 k-mesh, bands at 2 k-points): 49 s on 16 vCPUs (AMD EPYC).", "Our DFT code, r²SCAN single point with band energies (23 atoms, 80 k-points, bands at 4 k-points): 10 s on 4 vCPUs (AMD EPYC).", "Our DFT code, r²SCAN DFPT Γ-point phonons, permittivity and Born charges with their ground state (23 atoms, 4×4×4 k-mesh, further k-points of its own for the field's response): 53 s on 16 vCPUs (AMD EPYC).", "pydefect, finite-size charge corrections, 25 runs: 2 to 4 s each on 4 vCPUs, summing to 59 s.", "Its runs, timed or not, include those on the perfect crystal, and any on an element, but not those behind its hull of competing phases."]}}